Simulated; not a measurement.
{"formula": "LuPt2Si2", "space_group": "I4/mmm", "property": "relaxed structure and formation energy", "method": {"name": "r²SCAN", "program": "our DFT code", "known_error": "On alloys and other crystals with few anions or none in our tests, it missed measured formation enthalpies by 0.05 eV per atom and volumes by 1.5% on average. Its competing phases and elements may have used any of our builds. Put on one zero, their energies agreed within 0.13 meV per atom in nine of ten, but about one magnetic run in fifty ended in another state."}, "notes": ["A learned potential took the relaxation's first steps, and DFT finished it. No distortion of lower symmetry was looked for, except any that an order of spins or orbitals brings, so the crystal may be unstable against one.", "The values with spin–orbit coupling rest on a further run, with no atom moved. All the others leave it out. In our tests on six compounds, our DFT code and VASP differed by 0.01 eV per atom on average in the coupling's effect on the formation energy.", "The hull is built from a list of measured and predicted phases of these elements, in the same method. Most of those were relaxed by a learned potential and then loosely by DFT, which in a few left the potential's cell as it was.", "In our tests the cohesive energies of 22 transition metals missed by 0.4 eV per atom on average, and a compound carries its elements' errors in proportion.", "The states at the Fermi level are averaged over about 0.1 eV.", "The formation energy is relative to hcp Lu (ferromagnetic in r²SCAN, unlike the real metal; the moments lower that metal by about 25 meV per Lu atom), fcc Pt and diamond Si.", "The relaxed crystal is itself among the listed phases, one from the Materials Project."], "caution": "Some of these results are doubtful; see the notes after them.", "values": {"formation_energy_eV_per_atom": -1.018, "energy_above_hull_meV_per_atom": 62, "cohesive_energy_eV_per_atom": 6.02, "band_gap_eV": 0.0, "states_at_fermi_level_per_eV_per_atom": 0.52, "unenhanced_sommerfeld_coefficient_mJ_per_K2_per_mol_of_atoms": 1.23, "density_g_per_cm3": 12.34, "volume_Å3_per_atom": 16.72, "magnetic_order": "none", "formation_energy_with_spin_orbit_eV_per_atom": -0.999, "band_gap_with_spin_orbit_eV": 0.0, "states_at_fermi_level_with_spin_orbit_per_eV_per_atom": 0.49, "dimensions_of_bonding": 3, "is_polar": false, "nearest_neighbours_Å": {"Si–Si": 2.29, "Pt–Si": 2.44, "Lu–Si": 3.14}, "neighbours": {"Lu": "8 Si at 3.14 Å and 8 Pt at 3.20 Å [2 more Si at 3.73 Å]", "Pt": "4 Si at 2.44 Å, 4 Pt at 2.93 Å and 4 Lu at 3.20 Å", "Si": "1 Si at 2.29 Å, 4 Pt at 2.44 Å and 4 Lu at 3.14 Å [1 more Lu at 3.73 Å]"}, "lowest_mixture_of_other_formulas": [{"formula": "Lu5Pt9Si7", "space_group": "P-6", "share_of_atoms": 0.6, "formation_energy_eV_per_atom": -1.197, "structure_is_by_analogy": true}, {"formula": "Lu2Pt3Si5", "space_group": "Ibam", "share_of_atoms": 0.286, "formation_energy_eV_per_atom": -0.935, "structure_is_by_analogy": true}, {"formula": "PtSi", "space_group": "Pnma", "share_of_atoms": 0.114, "formation_energy_eV_per_atom": -0.69, "structure_is_from": "the Materials Project"}], "energy_above_that_mixture_meV_per_atom": 47}, "measured": ["Measured: volume 16.67 Å³/atom (diffraction)."], "structure": {"cell": {"a": 4.141, "c": 9.752}, "sites": [["Lu", "2a", 0, 0, 0], ["Pt", "4d", 0, 0.5, 0.25], ["Si", "4e", 0, 0, 0.3828]], "relaxed_in": "r²SCAN", "before_relaxation": {"source": "a calculated one from the Materials Project", "space_group": "I4/mmm", "cell": {"a": 4.15, "c": 9.707}, "sites": [["Lu", "2a", 0, 0, 0], ["Pt", "4d", 0, 0.5, 0.25], ["Si", "4e", 0, 0, 0.3825]]}}, "notes_on_the_results": {"notes": ["In a separate calculation of its elastic constants at 0 K, a strain lowered the structure's energy, so it came out mechanically unstable. These values are for it undistorted.", "The crystal lies 62 meV per atom above another structure of this formula, one built by analogy with a form of ErPt₂Si₂, in space group P4/nmm. That structure has a formation energy of −1.080 eV per atom and 16.7 Å³ per atom, and is listed with 10 atoms in its primitive cell. On its own mesh of k-points, that structure's gap is zero in r²SCAN.", "No lower state came from starting with parallel or opposed spins."]}, "run_times": {"relaxation_and_ground_state": ["The learned potential PET-MAD, first guess at the structure, which DFT may not use (5 atoms): 9 s on 4 vCPUs (AMD EPYC).", "Our DFT code, r²SCAN single point, 13 runs: from 5 s (5 atoms, 400 k-points, light settings) to 14 s (10 atoms, 216 k-points, spin-polarised, light settings) on 4 vCPUs (AMD EPYC), summing to 1.8 min.", "Our DFT code, r²SCAN relaxation (5 atoms, 512 k-points, 6 steps): 12 s on 4 vCPUs (AMD EPYC).", "Our DFT code, r²SCAN single point with band energies (5 atoms, 512 k-points, bands at 284 k-points): 15 s on 4 vCPUs (AMD EPYC).", "Our DFT code, r²SCAN single point with density of states (5 atoms, 243 k-points, 1,944-point k-mesh for the density of states): 9 s on 4 vCPUs (AMD EPYC).", "Our DFT code, r²SCAN+SOC single point with density of states (5 atoms, 243 k-points, 1,944-point k-mesh for the density of states): 13 s on 16 vCPUs (AMD EPYC).", "Together these used 14 vCPU-minutes."]}}